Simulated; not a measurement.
{"formula": "K2S", "space_group": "Fm-3m", "property": "relaxed structure and ground state", "method": {"name": "r²SCAN0", "program": "dft", "in_general": "The crystal is relaxed with density functional theory in a plane-wave PAW code, using r²SCAN0, a hybrid of r²SCAN with a quarter of exact exchange, with spin. DFT starts from a learned potential's guess (PET-MAD or PET-OMat) where that lies near the starting structure, and from the starting structure too where the guess goes far. A few collinear magnetic orders are tried wherever a moment survives, and the relaxation keeps the starting symmetry unless such an order lowers it. All this is at 0 K, for perfectly ordered crystals, without zero-point energy, spin–orbit coupling, a Hubbard U or long-range dispersion forces. Here r²SCAN relaxes each crystal first and searches its magnetic orders. r²SCAN0 then relaxes it again on a coarser k-mesh, and its energy is corrected to the usual mesh by the change that r²SCAN shows between the two. In HSE06, where we tested it, that leaves an error of about 2 meV per atom in an insulator, and up to 20 in a metal. Where both functionals give a crystal no moments and a gap of over 0.15 eV, and r²SCAN shows that the coarser mesh displaces its structure, that is corrected in the same way."}, "structure": {"cell": {"a": 7.396}, "sites": [["K", "8c", 0.25, 0.25, 0.25], ["S", "4a", 0, 0, 0]], "relaxed_in": "r²SCAN0", "starting_structure": "a measured one from the Crystallography Open Database", "before_relaxation": {"space_group": "Fm-3m", "cell": {"a": 7.391}, "sites": [["K", "8c", 0.25, 0.25, 0.25], ["S", "4a", 0, 0, 0]]}}, "values": {"volume_Å3_per_atom": 33.72, "density_g_per_cm3": 1.81, "formation_energy_eV_per_atom": -1.287, "band_gap_eV": 4.18, "least_direct_gap_eV": 4.37, "magnetic_order": "none"}, "measured": ["Measured at an unlisted temperature: a = 7.391 Å (Zintl et al., Zeitschrift für Elektrochemie und angewandte physikalische Chemie 40, 588, 1934; COD 1011375). Cells that old were often given in kX units, and so may be 0.2% too short. The relaxed volume is 0.2% larger."], "notes_on_the_results": {"notes": ["Relaxed K₂S: space group Fm-3m, 3 atoms in the primitive cell, 33.72 Å³ per atom, 1.81 g/cm³", "Neighbours: K has 4 S at 3.20 Å [KS₄ tetrahedron]. S has 8 K at 3.20 Å [SK₈ cube]. The shortest K–K distance is 3.70 Å.", "Formation energy: −1.287 eV per atom, from bcc K (space group Im-3m) and orthorhombic S₈ (space group Fddd).", "Magnetism: no moments.", "r²SCAN had relaxed the crystal to 33.85 Å³ per atom.", "Band gap (r²SCAN0): 4.18 eV, indirect, from X to Γ. The least direct gap is 4.37 eV, at Γ. On this structure r²SCAN's gap is 2.76 eV, and its least direct gap is 2.96 eV."]}, "run_times": {"this_calculation": ["r²SCAN single point, 4 runs (3 atoms): from 1 s (7×7×7 k-mesh) to 3 s (5×5×5 k-mesh, spin-polarised) on 4 vCPUs (AMD EPYC), summing to 6 s.", "r²SCAN relaxation (3 atoms, 5×5×5 k-mesh, 4 steps): 3 s on 4 vCPUs (AMD EPYC).", "r²SCAN0 relaxation (3 atoms, 4×4×4 k-mesh, 3 steps): 8 s on 16 vCPUs (AMD EPYC).", "r²SCAN single point with band energies, 2 runs (3 atoms, 5×5×5 k-mesh): 1 s (bands at 30 k-points) and 1 s (bands at 5 k-points) on 4 vCPUs (AMD EPYC).", "r²SCAN0 single point with band energies (3 atoms, 5×5×5 k-mesh, bands at 1 k-point): 5 s on 16 vCPUs (AMD EPYC).", "Together these used 4.2 vCPU-minutes."]}}